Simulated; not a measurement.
{"material": "amorphous Si₆₇H₂₃N₁₀ at 2.330 g/cm³", "family": "covalent amorphous films", "design": {"base": "Si", "second": "N", "second_percent": 10, "third": "H", "third_percent": 23, "fourth": null, "fourth_percent": 0, "packing": 101}, "nominal_atomic_percent": {"H": 23.0, "N": 10.0, "Si": 67.0}, "method": "One cell of this glass, which learned potentials quenched from the melt and DFT then relaxed. One cell's values scatter about the glass's. Springs hindered gas molecules from forming while it was hot, and where there is Si they also hinder any O from bonding to C or H. The density is an input. So fast a quench leaves far more dangling bonds than a real film has, and the composition may really crystallise or unmix. VASP then calculated the cells in r²SCAN+rVV10 at one k-point, without spin. A learned potential proposes how the ions follow a strain or a field, and directions in which it slides are pinned. That can leave one cell's modulus a fifth too high. The moduli are Voigt's averages, an upper bound. Neighbours are counted within 0.4 Å of the sum of their covalent radii but not across four-membered rings, and their means are over the atoms other than hydrogen. The mean bond length averages each kind of bond's median, and leaves out bonds to hydrogen. The formation energy is from the elements' crystals and molecules, with no correction. The electrons' responses are plain r²SCAN's. The spectrum is of independent electrons on a finer mesh, with the empty bands raised by HSE06's shift. The index is at 633 nm, from ε∞ in a finite field, with that spectrum's dispersion.", "check_against_measurements": {"summary": "Against measurements on deposited films, at their measured densities, this method's mean error, and its root-mean-square error in a change, were: Young's modulus 15% high and 31% (9 cases, and 4 with no value); index 31% high and 76% (10 cases, and 7 with no value); dielectric constant κ 4% low and 23% (13 cases, and 1 with no value). Over amorphous materials of all sorts, they were 1% high and 2% for 50 bond lengths, and 1% high and 13% for 53 coordination numbers. The index did no better than predicting no change. No formation energy or thermal conductivity was compared.", "properties": {"Young's modulus": {"bar": "missed, with an error in a change of 31%, against a bar of 22% and 143% for predicting no change", "least_change_taken_as_resolved": "37%"}, "dielectric constant κ": {"bar": "missed, with an error in a change of 23%, against a bar of 15% and 40% for predicting no change", "least_change_taken_as_resolved": "27%"}, "mean bond length": {"bar": "missed, with an error in a change of 2.7% among films, against a bar of 2% and 22% for predicting no change", "least_change_taken_as_resolved": "4%"}, "mean coordination number": {"bar": "missed, with an error in a change of 13% (15% among films), against a bar of 10% and 69% for predicting no change", "least_change_taken_as_resolved": "17%"}}, "failed": {"refractive index": "an error in a change of 76%, against a bar of 3.5% and 18% for predicting no change"}}, "atoms_in_the_cell": {"H": 28, "N": 12, "Si": 81}, "density_g_per_cm3": 2.33, "youngs_modulus_gpa": 114.042, "mean_coordination": 3.849, "mean_bond_length_angstrom": 2.202, "formation_energy_ev_per_atom": 0.018, "pressure_gpa": 4.337, "static_dielectric_constant": 11.853, "refractive_index": 3.7, "bulk_modulus_gpa": 80.583, "shear_modulus_gpa": 45.107, "electronic_dielectric_constant": 10.451, "hse06_gap_between_levels_at_gamma_ev": 1.237, "failures": [], "structure_from_the_learned_potential": {"cubic_cell_side_angstrom": 12.076, "positions_angstrom": {"H": [[10.539, 0.609, 3.501], [2.853, 6.66, 9.295], [3.135, 1.644, 12.003], [3.69, 3.409, 6.737], [1.201, 1.776, 11.445], [1.106, 2.365, 1.181], [8.692, 9.369, 10.154], [8.95, 7.055, 10.668], [7.355, 5.605, 9.636], [10.552, 2.174, 2.218], [8.84, 0.216, 10.72], [9.209, 1.481, 0.171], [8.933, 0.43, 1.968], [6.48, 1.309, 2.841], [10.971, 1.326, 11.555], [6.666, 7.291, 4.421], [2.909, 2.529, 5.333], [2.302, 2.303, 8.393], [5.689, 5.02, 3.946], [2.227, 4.242, 0.079], [6.52, 7.313, 2.016], [10.122, 5.545, 0.428], [0.283, 2.976, 10.287], [6.04, 4.549, 1.82], [7.401, 4.988, 5.357], [10.564, 4.57, 2.249], [8.467, 8.311, 3.198], [8.92, 1.923, 6.288]], "N": [[11.834, 7.09, 3.372], [7.534, 5.75, 0.197], [6.548, 1.836, 0.287], [0.314, 6.483, 6.141], [8.433, 8.509, 0.609], [8.137, 5.681, 3.011], [9.311, 3.399, 4.284], [9.694, 6.339, 5.122], [8.155, 3.411, 10.84], [6.541, 7.901, 10.693], [8.343, 3.415, 1.596], [11.758, 4.509, 4.366]], "Si": [[7.354, 9.635, 5.713], [6.478, 10.879, 11.367], [1.77, 10.513, 9.042], [0.308, 7.971, 7.034], [9.028, 11.132, 2.521], [7.459, 4.885, 1.673], [7.471, 5.996, 7.893], [4.554, 4.105, 7.703], [2.678, 1.09, 5.666], [7.104, 4.756, 10.91], [9.2, 3.039, 9.482], [11.03, 10.106, 1.818], [0.282, 0.138, 8.927], [1.901, 5.525, 9.11], [10.895, 9.363, 10.195], [3.477, 4.781, 0.705], [11.158, 9.287, 5.567], [3.62, 11.644, 9.638], [7.206, 9.298, 9.833], [4.351, 11.551, 1.466], [12.038, 8.812, 3.498], [11.358, 3.768, 9.535], [3.107, 8.342, 11.583], [11.249, 6.488, 0.217], [0.63, 6.316, 2.048], [1.438, 0.668, 3.804], [1.312, 5.202, 6.812], [3.416, 3.795, 9.653], [3.361, 9.264, 5.458], [6.766, 1.097, 8.775], [8.627, 5.096, 4.569], [0.201, 0.73, 11.206], [8.127, 2.452, 0.205], [1.783, 2.502, 2.492], [9.203, 7.95, 5.808], [1.147, 4.497, 3.4], [1.305, 1.63, 7.501], [5.482, 9.793, 2.458], [2.232, 9.307, 3.455], [4.869, 0.298, 5.757], [11.418, 0.921, 4.659], [10.934, 7.535, 8.809], [4.07, 7.956, 2.851], [10.955, 3.193, 5.168], [8.949, 0.698, 9.309], [4.498, 8.02, 8.212], [2.416, 8.928, 7.521], [11.392, 6.158, 4.765], [11.932, 3.426, 7.274], [7.439, 7.254, 3.166], [2.783, 6.911, 1.313], [5.252, 11.677, 7.959], [10.375, 11.199, 8.475], [6.231, 9.595, 7.77], [6.019, 2.311, 5.385], [5.568, 1.472, 1.671], [3.707, 1.648, 10.633], [11.917, 5.917, 10.126], [6.554, 3.006, 7.53], [8.769, 7.844, 8.063], [4.905, 7.33, 10.394], [4.724, 3.936, 4.268], [5.348, 10.307, 4.736], [4.001, 3.108, 2.235], [9.777, 3.38, 2.511], [2.217, 11.267, 2.257], [7.514, 9.916, 1.197], [4.829, 5.032, 10.933], [1.087, 9.406, 10.942], [8.602, 4.066, 7.476], [8.257, 1.872, 4.95], [10.485, 11.392, 6.118], [10.163, 8.646, 0.267], [2.809, 5.117, 4.976], [5.947, 1.055, 10.93], [7.844, 7.295, 11.633], [5.266, 6.234, 6.973], [4.071, 7.071, 5.029], [0.687, 11.011, 0.54], [4.232, 10.416, 11.537], [8.552, 11.513, 4.824]]}}, "structure_relaxed_by_dft": {"cubic_cell_side_angstrom": 12.076, "positions_angstrom": {"H": [[10.504, 0.597, 3.528], [2.84, 6.695, 9.294], [3.102, 1.721, 12.015], [3.75, 3.409, 6.702], [1.232, 1.747, 11.453], [1.075, 2.351, 1.175], [8.615, 9.331, 10.05], [8.932, 7.058, 10.668], [7.509, 5.595, 9.712], [10.629, 2.185, 2.242], [8.853, 0.254, 10.727], [9.255, 1.441, 0.21], [8.943, 0.448, 2.023], [6.479, 1.292, 2.848], [10.971, 1.374, 11.564], [6.7, 7.312, 4.41], [2.895, 2.572, 5.329], [2.333, 2.252, 8.409], [5.67, 5.065, 3.924], [2.246, 4.194, 0.022], [6.509, 7.283, 2.024], [10.111, 5.542, 0.421], [0.349, 2.964, 10.266], [6.042, 4.455, 1.803], [7.343, 4.963, 5.337], [10.552, 4.591, 2.271], [8.518, 8.271, 3.164], [8.94, 1.93, 6.363]], "N": [[11.824, 7.051, 3.342], [7.536, 5.731, 0.215], [6.57, 1.829, 0.296], [0.325, 6.46, 6.108], [8.416, 8.524, 0.586], [8.112, 5.631, 3.027], [9.305, 3.349, 4.313], [9.686, 6.324, 5.079], [8.202, 3.382, 10.863], [6.501, 7.919, 10.725], [8.374, 3.382, 1.612], [11.739, 4.462, 4.371]], "Si": [[7.339, 9.635, 5.787], [6.432, 10.914, 11.418], [1.771, 10.516, 9.075], [0.298, 7.957, 7.003], [9.016, 11.134, 2.551], [7.455, 4.841, 1.677], [7.574, 6.216, 7.647], [4.607, 4.134, 7.662], [2.67, 1.121, 5.656], [7.152, 4.744, 10.891], [9.23, 3.049, 9.476], [11.003, 10.095, 1.824], [0.264, 0.125, 8.943], [1.915, 5.54, 9.093], [10.925, 9.319, 10.162], [3.486, 4.762, 0.664], [11.111, 9.242, 5.538], [3.595, 11.7, 9.658], [7.115, 9.364, 9.896], [4.325, 11.556, 1.503], [12.022, 8.777, 3.481], [11.392, 3.741, 9.536], [3.102, 8.33, 11.599], [11.246, 6.483, 0.207], [0.624, 6.275, 2.023], [1.41, 0.69, 3.805], [1.328, 5.188, 6.8], [3.463, 3.842, 9.614], [3.307, 9.303, 5.469], [6.76, 1.119, 8.768], [8.604, 5.054, 4.595], [0.189, 0.74, 11.218], [8.168, 2.413, 0.224], [1.778, 2.501, 2.474], [9.151, 7.917, 5.774], [1.136, 4.482, 3.399], [1.327, 1.594, 7.522], [5.465, 9.78, 2.473], [2.212, 9.289, 3.45], [4.863, 0.321, 5.734], [11.395, 0.892, 4.684], [10.952, 7.487, 8.773], [4.056, 7.941, 2.836], [10.951, 3.164, 5.22], [8.94, 0.694, 9.299], [4.471, 8.011, 8.198], [2.388, 8.934, 7.528], [11.386, 6.129, 4.744], [11.977, 3.413, 7.287], [7.466, 7.229, 3.149], [2.776, 6.876, 1.31], [5.209, 11.716, 7.959], [10.361, 11.161, 8.483], [6.167, 9.627, 7.822], [6.02, 2.34, 5.369], [5.574, 1.467, 1.674], [3.692, 1.705, 10.648], [11.929, 5.905, 10.122], [6.601, 3.039, 7.52], [8.833, 8.037, 8.035], [4.881, 7.328, 10.385], [4.721, 3.962, 4.234], [5.333, 10.292, 4.757], [4.001, 3.105, 2.21], [9.803, 3.369, 2.529], [2.188, 11.264, 2.292], [7.503, 9.919, 1.223], [4.876, 5.034, 10.935], [1.102, 9.408, 10.977], [8.615, 4.162, 7.494], [8.257, 1.858, 5.023], [10.507, 11.347, 6.137], [10.154, 8.648, 0.245], [2.805, 5.121, 4.953], [5.934, 1.097, 10.919], [7.818, 7.282, 11.631], [5.294, 6.286, 6.9], [4.024, 7.113, 5.034], [0.664, 11.016, 0.56], [4.187, 10.447, 11.567], [8.555, 11.495, 4.879]]}}, "run_times": ["melt and quenches on learned NEPs in LAMMPS, and an anneal on PET-MAD-S 1.6, 6 runs (116 to 121 atoms): 4,303 to 4,637 s each on 4 vCPUs (AMD EPYC).", "r²SCAN+rVV10 relaxation in VASP, 6 runs (116 to 121 atoms): 503 to 1,344 s each on 16 vCPUs (AMD EPYC).", "r²SCAN response to a field in VASP, with no result, 2 runs: 96 to 103 s each on 16 vCPUs (AMD EPYC, Intel Xeon).", "r²SCAN+rVV10 elastic constants in VASP, 6 runs (116 to 121 atoms): 843 to 1,782 s each on 16 vCPUs (AMD EPYC, Intel Xeon).", "HSE06 levels in VASP, 4 runs (116 to 121 atoms): 89 to 127 s each on 16 vCPUs (AMD EPYC).", "r²SCAN optical spectrum in VASP, 4 runs (116 to 121 atoms): 539 to 863 s each on 16 vCPUs (AMD EPYC).", "r²SCAN response to a field in VASP, 2 runs (121 atoms): 820 to 2,437 s each on 16 vCPUs (Intel Xeon).", "r²SCAN+rVV10 force constants in VASP, 2 runs (121 atoms): 542 to 817 s each on 16 vCPUs (AMD EPYC, Intel Xeon)."]}